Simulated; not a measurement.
{"formula": "V2WO6", "space_group": "P4_2/mnm", "property": "Bader charges", "method": {"name": "r²SCAN+U (U = 1 eV on V and 3 eV on W), with Bader's analysis of the density", "program": "our DFT code", "known_error": "In our tests on over 100 crystals, our DFT code's and VASP's mean charges of an element differed by 0.01 e in the median, and by about 0.3 e at most, in perchlorates, where our DFT code's match a calculation with all the electrons."}, "notes": ["A Bader charge is not an oxidation state: in a salt it's usually smaller, and in an alloy it also counts how the atoms share the space.", "Our own script averages the atoms' charges, and gives any maximum of the density on a bond between two like atoms of a non-metal or metalloid to those atoms.", "The values leave out spin–orbit coupling.", "The remaining notes are on the crystal's structure and ground state.", "In our tests on oxides, the gap in r²SCAN with a U missed measured ones by 0.5 eV on average, and was about as often too wide as too narrow.", "r²SCAN+U can choose the wrong magnetic order, or give one to a crystal that really has none."], "caution": "The crystal's structure or ground state is in some doubt; see the notes after the results.", "values": {"mean_charges_e": {"V": 2.01, "W": 3.23, "O": -1.21}, "mean_basin_volumes_Å3": {"V": 7.8, "W": 8.5, "O": 12.0}}, "structure": {"cell": {"a": 4.627, "c": 8.962}, "sites": [["V", "4e", 0, 0, 0.3346], ["W", "2a", 0, 0, 0], ["O", "4f", 0.2924, 0.2924, 0], ["O", "8j", 0.3025, 0.3025, 0.3408]], "relaxed_in": "r²SCAN+U (U = 1 eV on V and 3 eV on W)", "starting_structure": "a measured one from the Crystallography Open Database"}, "ground_state": {"method": "r²SCAN+U", "program": "our DFT code", "energy_above_hull_meV_per_atom": 0, "magnetic_order": "antiferromagnetic"}, "notes_on_the_results": {"notes": ["The remaining notes are on the crystal's structure and ground state.", "One compound that might be among its lowest competing phases, W₂₅O₇₃ (from the Materials Project, space group P2/c, with 196 atoms in its primitive cell), went uncalculated, so the energy above the hull may be too low."]}, "run_times": {"this_property": ["Our DFT code, r²SCAN+U single point with Bader charges (18 atoms, 192 k-points, spin-polarised): 76 s on 4 vCPUs (Intel Xeon)."]}}